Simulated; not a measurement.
{"fragment": "Cl", "formula": "Cl", "covered_by": "H*, 28 in the cell, or 19.2 a nm²", "face": "θ-CuAl₂(001)", "about": "Part of a network of reactions for the thermal atomic layer deposition of CuAl2 on itself. The slab was cut from the crystal at rev-vdW-DF2's lattice (a = 6.044, c = 4.870 Å), and is 7.1 Å thick, with its lowest 55% of atoms held and Al outermost. In rev-vdW-DF2 it had the lowest surface energy of 29 endings of 9 low-index faces that aren't polar, each in its smallest cell, at chemical potentials midway between those of the film's equilibria with its two neighbouring solids. In rev-vdW-DF2's tests of this slab with Cl, CO and an adatom, a finer k-mesh than the energies' moved an energy of adsorption by up to 0.07 eV (5.8%), a wider cell (where the site was the same) by 0.02 eV (1.8%), and more held layers by 0.10 eV (8.0%), where the percentages are of those energies' mean size. The film is taken to be this form of the crystal, though it may grow in another, or be amorphous.", "method": "Plane-wave PAW DFT in our DFT code. rev-vdW-DF2 made the structures and vibrations, from starts that learned potentials proposed, and r²SCAN+rVV10, optB88-vdW and RPBE are single points on those structures. optB88-vdW is close kin to rev-vdW-DF2, so their agreement shows little. RPBE has no dispersion, so it binds large fragments too weakly, to the slab and to each other. A star marks what is adsorbed. Energies are electronic, with no zero-point energy unless they say so. PET-MAD ran with D3 dispersion. The slab is Al64Cu24, with its lowest 48 atoms held, in a cell of 1.46 nm² by 22.5 Å, with a dipole correction. Its k-mesh is 3×3 for structures and 3×3 for energies, which are extrapolated from a Gaussian smearing of 0.2 eV. Each energy had a search for lower electronic states. rev-vdW-DF2's also tested for a magnet, and the other methods have spin only where it found one. In a bond or a structure the slab's atoms are marked (s) and the layer's (l), and z is from the slab's highest atom under the layer alone. Atoms count as bonded within 1.22 times the sum of their covalent radii plus 0.1 Å, and hollows of different stacking aren't told apart. Wavenumbers are with the slab held still, so by the reduced mass the stretch of a bond to one of its atoms is too low, by up to about half where that atom is much the lighter. The layer is held still too, so the stretch of a heavy atom's bond to one of its light atoms can be several times too low. The layer's copies are spectators, and whatever the equation names is added to them. Every structure has that same count, which stay whole on the slab but are arranged anew, and its energy is taken against the layer alone, as its own search arranged it, which needn't be the lowest way. What is added can squeeze the spectators into the rest of a small cell, which can cost more than on a wide face at this coverage. Only a metal atom that is added, bare or in a complex, may bond to spectators, and not if one of its ligands is their like. Any other bond to one counts as another species, and so as another step. Whether such a layer would form, or last at a process's temperature, isn't tested here.", "the_layer_alone_in_rev-vdW-DF2": {"copies_by_their_bonds": {"H to 1 Al": 16, "H to 2 Al": 12}, "copies_under_a_slab_atom": 4}, "known_errors": ["Against 9 binding energies of H, O and small molecules on Ru, Rh and Ir, derived from measurements, the mean absolute error was 0.33 eV (29% of the mean size) in rev-vdW-DF2, 0.49 (43%) in r²SCAN+rVV10, 0.33 (29%) in optB88-vdW and 0.29 (25%) in RPBE. In rev-vdW-DF2, all of them were too strong. RPBE's error is mostly that of NH₃ and two alkanes, which it binds too weakly or not at all. In rev-vdW-DF2, 7 differences between them of over 0.2 eV (0.61 on average) were 25% off, and 100% had the right sign. So rev-vdW-DF2 missed our pass mark (0.2 eV and 25%, with differences under 50% off and 85% right in sign). Trends between faces are barely tested. No measured case had a halogen, a precursor or a large ligand, or was on Mo or a compound.", "That check is of clean faces. Among spectators only two values were checked, water's binding among O on Ru and CO's barrier to burning among O on Rh (with 0.44 of a layer, against the measured 0.5), and the mean absolute error was 0.18 eV (20% of the mean size) in rev-vdW-DF2, 0.33 (37%) in r²SCAN+rVV10, 0.18 (21%) in optB88-vdW and 0.27 (30%) in RPBE. These are too few for a pass.", "A lower arrangement may exist. A fragment that is no step's reactant has seldom had such a start.", "Of 161 random states and tops on covered faces, a search twice as long from another seed found one lower by over 0.1 eV for 29 (18%), by 1.12 eV at most, and only a higher one for 25. It found one for 1 of the 2 that had none.", "In 14 random cases with no spin in the narrower cells, VASP's r²SCAN+rVV10 gave the saddles' heights over their two ends within 0.008 eV of this program's on average (1.0% of their mean size), and 0.04 eV at worst."], "search": "The learned potential PET-MAD relaxed 120 starts, and then 64 changes to the lowest. Some were set aside, as two spectators came within bonding distance (6 starts); one of the slab's atoms left its site (4 starts). Another learned potential relaxed the lowest again. DFT relaxed 5 of the proposed structures.", "reaction": "Cl(g) → Cl*", "its_energy_eV": {"covered": {"rev-vdW-DF2": -3.68, "r²SCAN+rVV10": -4.01, "optB88-vdW": -3.68, "RPBE": -3.14, "range": "0.87 eV, 24% of their mean size (0.33 eV without RPBE)", "signs": "agree"}, "clean": {"rev-vdW-DF2": -3.9, "r²SCAN+rVV10": -3.91, "optB88-vdW": -3.94, "RPBE": -3.58}}, "rise_from_the_clean_face_eV": {"rev-vdW-DF2": 0.22, "r²SCAN+rVV10": -0.09, "optB88-vdW": 0.26, "RPBE": 0.44, "range": "0.53 eV, 210% of their mean size (0.35 eV without RPBE)", "signs": "differ"}, "in_rev-vdW-DF2": {"bonded": "Cl to 1 Al", "bonded_on_the_clean_face": "Cl to 1 Al", "bonds_to_the_slab_Å": {"Cl1–Al(s)": [2.16]}, "bader_charge_e": -0.79, "work_function_eV": {"the_layer_alone": 5.97, "with_it": 5.74}, "to_the_nearest_spectators_Å": ["Cl1–H(l) 2.85", "Cl1–H(l) 3.01", "Cl1–H(l) 3.07"], "structure_Å": "Cl1 0.00 0.00 1.96; Al(s) 0.49 0.23 -0.12; H(l) -1.48 -1.84 0.36; H(l) 1.80 1.36 -0.02; H(l) 0.33 2.93 1.11"}, "notes_on_the_results": {"doubts": ["Cl*, with the layer, moves an atom of the slab by about 1.36 Å, so it doesn't simply lie on the face as that was cut."]}, "run_times": ["a search for a fragment's layers with the learned potential PET-MAD (123 atoms): 1,637 s on 16 vCPUs (AMD EPYC).", "anneals by molecular dynamics, and relaxations with a learned potential, and not DFT (116 atoms): 111 s on one shared H100.", "relaxations with a learned potential, and not DFT, 2 runs (116 to 117 atoms): 1 s each on one shared H100.", "rev-vdW-DF2 relaxation of a slab in our DFT code, 10 runs (116 to 117 atoms): 55 to 302 s each on 16 vCPUs (AMD EPYC, Intel Xeon).", "rev-vdW-DF2 single point on a slab in our DFT code, with a search for lower electronic states, 3 runs (116 to 117 atoms): 59 to 285 s each on 16 vCPUs (AMD EPYC, Intel Xeon).", "a search for a fragment's poses with the learned potential PET-MAD (89 atoms): 58 s on 16 vCPUs (AMD EPYC).", "a search for a fragment's poses among spectators with the learned potential PET-MAD (117 atoms): 866 s on 16 vCPUs (Intel Xeon).", "r²SCAN+rVV10 single point on a slab in our DFT code, with a search for lower electronic states, 2 runs (116 to 117 atoms): 101 to 133 s each on 16 vCPUs (AMD EPYC).", "optB88-vdW single point on a slab in our DFT code, with a search for lower electronic states, 2 runs (116 to 117 atoms): 28 to 76 s each on 16 vCPUs (AMD EPYC, Intel Xeon).", "RPBE single point on a slab in our DFT code, with a search for lower electronic states, 2 runs (116 to 117 atoms): 27 to 47 s each on 16 vCPUs (AMD EPYC, Intel Xeon).", "rev-vdW-DF2 force constants of an adsorbate by finite differences in our DFT code (117 atoms): 531 s on 16 vCPUs (Intel Xeon)."]}